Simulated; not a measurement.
{"material": "A monolayer of Al₂SSe₂ (S–Al–Se–Al–Se from the bottom), of α-In₂Se₃'s type", "series": ["Monolayers of α-In₂Se₃'s type, with X–Al–Se–Al–Se from the bottom: the element X changes", "Monolayers of α-In₂Se₃'s type, with S–X–Se–X–Se from the bottom: the element X changes", "Monolayers of α-In₂Se₃'s type, with S–Al–X–Al–Se from the bottom: the element X changes", "Monolayers of α-In₂Se₃'s type, with S–Al–Se–Al–X from the bottom: the element X changes"], "method": "Plane-wave PAW DFT in VASP, with static nuclei and a dipole correction, for a free-standing layer. It's relaxed in r²SCAN+rVV10 at 500 eV and 9×9 k-points, and everything is relaxed again in each of r²SCAN, PBEsol and LDA. In PBEsol and LDA, in which some of its forms have small gaps, the energies of its path and forms are instead from single points on those structures, with 18×18 k-points. The polar form's lattice is relaxed. HSE06 gives single points on the r²SCAN+rVV10 structures, at 350 eV and 9×9 k-points. Levels are generalised Kohn–Sham ones, on the mesh and the lines of symmetry, or for HSE06 on its mesh and at the main method's edges and valleys. Spin–orbit coupling is left out unless it's named, and starts with spin were tried in r²SCAN+rVV10. The layer's type of structure is assumed, and it may never have been made in that form. The polar form is tested by shaking it and relaxing it again without symmetry, in one cell. A reversal is the same in every cell, on the polar form's lattice. Its path is a climbing-image elastic band without symmetry, by way of the lowest of several forms that lie midway between the polarities. Any other of those that lies under that band's top gets a band too, and the lowest top, to within 1%, is the barrier. It's tested for a lower way beside it, by its curvatures or, if it's a midway form, by a shake. HSE06's barrier is only the highest of its energies at the summits and wells of r²SCAN+rVV10's path, and not its own saddle's. Real layers switch by nuclei and moving walls, so the barrier gives no coercive field or Curie temperature. The FFT grids are set by hand, so that compared runs share them, and VASP warns wherever one is under its accurate size.", "definitions": "The cell is hexagonal, with 5 atoms. In the polar form the planes are stacked as AbBcA from the bottom, so that the lower metal is fourfold and the upper one sixfold, and reversal swaps those. The polar shift is the middle anion's height over the metals' mean. A metal counts as sixfold if its second distance to that anion is under 1.38 times its first, unless both metals' are over 1.3 times and they have slid over 0.3 of the lattice constant from the stacking AbCaB. The potential's step is the electrostatic potential in the vacuum above less that below, and so is positive where the dipole points up. An electron's vacuum level is that much higher below than above. The polarisation is the dipole per area, which is ε₀ times the step. The barrier is the top of the path over the polar form, with that form's lattice held.", "known_errors": ["Against measurements, r²SCAN+rVV10's mean absolute error, as a share of their mean, is 0.4% for lattice constants (16 values; 8% in changes between like cases, with 15 of 16 the right way; mark met); 21% for polar displacements in the types of NbOI₂ and CuInP₂S₆ (8 values, mostly too low; 33% in changes between like cases, with 5 of 5 the right way; mark missed); 5% for the metals' pairing in NbOI₂'s type (3 values, mostly too high; 16% in changes between like cases, with 3 of 3 the right way; mark met); and it's right on whether one cell is polar, antipolar or centred for 17 of 17 compounds (mark met). The marks are our own, and were set beforehand. Nearly all those measurements are of bulk crystals, and some at room temperature. They don't include the lattices of SnS, SnSe, GeS or GeSe, on which the methods differ far more.", "Polarisations and barriers weren't checked against measurements. In an early sample of these monolayers, r²SCAN+rVV10's barriers differ from the RPA's by 4.6% (4 cases, mostly above, and 8% at worst). A barrier depends steeply on the lattice. Repeats with other shakes and four times the search found no lower form, and moved the relaxed barriers by up to 0.2 meV a cell in SnS, GeSe and In₂Se₃, and 2.5 meV (0.9%) in CuInP₂S₆.", "In an early sample, Quantum ESPRESSO differs from VASP by 0.1% (2 cases, mostly below, and 0.8% at worst) in the polarisation, and 3.0% (2 cases, and 47% at worst) in the barrier. Each such percentage is the sum of the differences' sizes over the sum of the values'. A later case can differ by more than the sample's worst.", "Band edges and gaps weren't checked against measurements. These methods' gaps, HSE06's included, are usually under a free layer's quasiparticle gap."], "verdict": {"r²SCAN+rVV10": "The polar form is a local minimum.", "r²SCAN": "The polar form is a local minimum.", "PBEsol": "The polar form is a local minimum.", "LDA": "The polar form is a local minimum.", "methods_agree_on_whether_it_has_a_stable_polar_form": "yes", "lower_forms": "Another form, listed below or met on the path of reversal, lies under it by at least 5 meV a cell in r²SCAN+rVV10, 5 meV a cell in r²SCAN, 31 meV a cell in PBEsol and 34 meV a cell in LDA."}, "form_relaxed_from_a_polar_start": {"r²SCAN+rVV10": {"lattice_A": [3.679], "thickness_A": 6.09, "polar_shift_A": 0.349}, "r²SCAN": {"lattice_A": [3.69], "thickness_A": 6.08, "polar_shift_A": 0.349}, "PBEsol": {"lattice_A": [3.669], "thickness_A": 6.12, "polar_shift_A": 0.366}, "LDA": {"lattice_A": [3.644], "thickness_A": 6.08, "polar_shift_A": 0.364}, "r²SCAN+rVV10_bonds_A": ["Al: 1 Se at 2.30, 3 S at 2.33", "Al: 3 Se at 2.45, 3 Se at 2.66"], "polarisation_pC_per_m": {"r²SCAN+rVV10": -17.94, "r²SCAN": -17.88, "PBEsol": -15.94, "LDA": -16.31, "HSE06": -17.95}, "potential's_step_V": {"r²SCAN+rVV10": -2.026, "r²SCAN": -2.019, "PBEsol": -1.8, "LDA": -1.842, "HSE06": -2.027}, "gap_eV": {"r²SCAN+rVV10": 1.577, "r²SCAN": 1.624, "PBEsol": 1.126, "PBEsol with spin–orbit coupling": 1.03, "LDA": 1.059, "HSE06": 1.983}, "valence_and_conduction_edges_against_the_vacuum_above_eV": {"r²SCAN+rVV10": [-6.687, -5.109], "r²SCAN": [-6.701, -5.077], "PBEsol": [-6.281, -5.155], "PBEsol with spin–orbit coupling": [-6.18, -5.15], "LDA": [-6.453, -5.394], "HSE06": [-6.946, -4.963]}, "their_places": {"r²SCAN+rVV10": ["0.20 of the way from Γ to M", "M"], "PBEsol with spin–orbit coupling": ["Γ", "M"], "HSE06": ["0.20 of the way from Γ to M", "M"]}}, "reversed_form_on_the_same_lattice": {"energy_meV_per_cell": {"r²SCAN+rVV10": 56.8, "r²SCAN": 55.7, "PBEsol": 54.6, "LDA": 54.0, "HSE06": 57.8}, "potential's_step_V": {"r²SCAN+rVV10": 2.102, "r²SCAN": 2.096, "PBEsol": 1.98, "LDA": 1.989, "HSE06": 2.123}, "r²SCAN+rVV10_bonds_A": ["Al: 3 S at 2.37, 3 Se at 2.67", "Al: 1 Se at 2.29, 3 Se at 2.41"], "gap_eV": {"r²SCAN+rVV10": 2.193, "r²SCAN": 2.23, "PBEsol": 1.736, "PBEsol with spin–orbit coupling": 1.612, "LDA": 1.703, "HSE06": 2.575}, "valence_and_conduction_edges_against_the_vacuum_above_eV": {"r²SCAN+rVV10": [-5.01, -2.817], "r²SCAN": [-5.016, -2.786], "PBEsol": [-4.787, -3.051], "PBEsol with spin–orbit coupling": [-4.664, -3.052], "LDA": [-4.948, -3.245], "HSE06": [-5.267, -2.691]}, "their_places": {"r²SCAN+rVV10": ["0.12 of the way from Γ to M", "M"], "PBEsol with spin–orbit coupling": ["Γ", "M"], "HSE06": ["0.12 of the way from Γ to M", "M"]}}, "other_forms'_energies_on_that_lattice_meV_per_cell": {"with sixfold metals and the middle anion centred (AbCaB)": {"r²SCAN+rVV10": 224.3, "r²SCAN": 265.51, "PBEsol": 58.18, "LDA": 54.16, "HSE06": 227.92}, "with sixfold metals and the middle anion off-centre": {"r²SCAN+rVV10": 112.41, "PBEsol": 0.45, "LDA": -2.78}, "polar, but stacked as AbBaC": {"r²SCAN+rVV10": -4.95, "r²SCAN": -4.91, "PBEsol": -3.75, "LDA": -3.8}}, "other_forms'_energies_on_their_own_lattices_meV_per_cell": {"with sixfold metals and the middle anion centred (AbCaB)": {"r²SCAN+rVV10": 167.61, "r²SCAN": 206.61, "PBEsol": 5.14, "LDA": 2.43}, "with sixfold metals and the middle anion off-centre": {"r²SCAN+rVV10": 83.6, "r²SCAN": 110.61, "PBEsol": -31.47, "LDA": -34.15}, "polar, but stacked as AbBaC": {"r²SCAN+rVV10": -4.96, "r²SCAN": -4.92, "PBEsol": -3.78, "LDA": -3.82}, "with the polarity reversed": {"r²SCAN+rVV10": 56.82, "r²SCAN": 55.67, "PBEsol": 54.55, "LDA": 54.03}}, "reversal_with_the_lattice_held": {"barrier_meV_per_cell": {"r²SCAN+rVV10": 147.2, "r²SCAN": 163.11, "PBEsol": 99.17, "LDA": 99.13, "HSE06": 139.57}, "barrier_back_from_the_reversed_form_meV_per_cell": {"r²SCAN+rVV10": 90.37, "r²SCAN": 107.43, "PBEsol": 44.61, "LDA": 45.11}, "methods_agree_that_the_top_is_above_the_polar_form": "yes", "route": {"r²SCAN+rVV10": "Relaxed along its whole length. On part of it both metals are sixfold.", "r²SCAN": "Relaxed along its whole length. On part of it both metals are sixfold.", "PBEsol": "Relaxed along its whole length. On part of it both metals are sixfold. Another band has its top at 99.3 meV.", "LDA": "Relaxed along its whole length. On part of it both metals are sixfold. Another band has its top at 99.2 meV."}, "r²SCAN+rVV10_path": {"distance_over_all_atoms_A": [0.0, 0.35, 0.69, 1.05, 1.4, 1.75, 2.12, 2.44, 2.75, 3.07, 3.49, 3.95, 4.3, 4.66], "energy_meV_per_cell": [0.0, 12.4, 41.4, 75.4, 101.9, 113.1, 113.8, 131.3, 140.0, 147.2, 134.3, 97.0, 69.1, 56.8], "polar_shift_A": [0.35, 0.34, 0.31, 0.27, 0.21, 0.14, 0.06, -0.02, -0.09, -0.15, -0.23, -0.3, -0.33, -0.34], "potential's_step_V": [-2.03, -2.0, -1.85, -1.63, -1.31, -0.91, -0.4, 0.24, 0.71, 1.13, 1.55, 1.91, 2.05, 2.1], "bonds_at_the_top_A": ["Al: 1 S at 2.31, 2 S at 2.39, 1 Se at 2.61, 1 Se at 2.62, 1 Se at 3.03", "Al: 1 Se at 2.35, 2 Se at 2.42, 1 Se at 2.43, 1 Se at 3.39, 1 Se at 3.40"], "largest_force_left_at_the_top_eV_per_A": 0.007}}, "other_forms_in_larger_cells": {"search": "The learned potential PET-MAD relaxed 96 shaken starts in cells of 1×1, 2×1, 1×2, 3×1 and 2×2, on the polar form's lattice. r²SCAN+rVV10 then roughly relaxed its lowest other forms, which can lead back to one that is listed above.", "r²SCAN+rVV10": [{"cell": "1×1", "energy_over_the_polar_form_meV_per_cell": -5.0, "space_group_within_0.1_A": "P3m1", "size_of_its_step_V": 1.99, "thickness_A": 6.09}]}, "r²SCAN+rVV10_structure_relaxed_from_a_polar_start": {"cell_A": [[3.186, -1.8394, 0.0], [3.186, 1.8394, 0.0], [0.0, 0.0, 21.0]], "fractional_positions": {"S": "0.0000 0.0000 0.3551", "Al": "0.3333 0.3333 0.4008; 0.6667 0.6667 0.5863", "Se": "0.3333 0.3333 0.5102; 0.0000 0.0000 0.6449"}}, "run_times": ["r²SCAN+rVV10 relaxation in VASP, 12 runs (5 atoms): 81 to 769 s each on 8 vCPUs (AMD EPYC, Intel Xeon).", "r²SCAN+rVV10 single point and bands in VASP, 2 runs (5 atoms): 70 to 113 s each on 8 vCPUs (AMD EPYC, Intel Xeon).", "r²SCAN+rVV10 relaxation in VASP, 9 runs (5 atoms): 291 to 1,819 s each on 16 vCPUs (AMD EPYC).", "r²SCAN+rVV10 elastic band in VASP (5 atoms): 1,409 s on 32 vCPUs (AMD EPYC).", "r²SCAN relaxation in VASP, 10 runs (5 atoms): 62 to 851 s each on 8 vCPUs (AMD EPYC).", "r²SCAN single point and bands in VASP, 2 runs (5 atoms): 50 to 84 s each on 8 vCPUs (AMD EPYC, Intel Xeon).", "r²SCAN relaxation in VASP, 8 runs (5 atoms): 306 to 1,476 s each on 16 vCPUs (AMD EPYC, Intel Xeon).", "r²SCAN elastic band in VASP (5 atoms): 1,549 s on 32 vCPUs (AMD EPYC).", "PBEsol relaxation in VASP, 19 runs (5 atoms): 31 to 906 s each on 8 vCPUs (AMD EPYC, Intel Xeon).", "PBEsol single point and bands in VASP, 2 runs (5 atoms): 30 to 41 s each on 8 vCPUs (Intel Xeon).", "PBEsol single point and bands with spin–orbit coupling in VASP, 2 runs (5 atoms): 160 to 162 s each on 16 vCPUs (AMD EPYC).", "PBEsol elastic band in VASP, 2 runs (5 atoms): 623 to 672 s each on 32 vCPUs (AMD EPYC, Intel Xeon).", "PBEsol single points in VASP, 8 runs (5 atoms): 22 to 28 s each on 8 vCPUs (Intel Xeon).", "PBEsol single points in VASP, 21 runs (5 atoms): 44 to 152 s each on 16 vCPUs (AMD EPYC, Intel Xeon).", "LDA relaxation in VASP, 19 runs (5 atoms): 27 to 995 s each on 8 vCPUs (AMD EPYC, Intel Xeon).", "LDA single point and bands in VASP, 2 runs (5 atoms): 27 to 34 s each on 8 vCPUs (AMD EPYC, Intel Xeon).", "LDA elastic band in VASP, 2 runs (5 atoms): 305 to 813 s each on 32 vCPUs (AMD EPYC, Intel Xeon).", "LDA single points in VASP, 8 runs (5 atoms): 16 to 26 s each on 8 vCPUs (Intel Xeon).", "LDA single points in VASP, 21 runs (5 atoms): 37 to 202 s each on 16 vCPUs (AMD EPYC, Intel Xeon).", "HSE06 single point in VASP, 4 runs (5 atoms): 234 to 526 s each on 32 vCPUs (AMD EPYC).", "r²SCAN+rVV10 single points with spin in VASP (5 atoms): 302 s on 16 vCPUs (AMD EPYC).", "r²SCAN+rVV10 single points with spin in VASP (5 atoms): 192 s on 8 vCPUs (Intel Xeon).", "a search for other forms with the learned potential PET-MAD (20 atoms): 92 s on 16 vCPUs (Intel Xeon).", "r²SCAN+rVV10 single points in VASP (5 atoms): 23 s on 8 vCPUs (AMD EPYC)."]}